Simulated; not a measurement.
{"subject": "Diffusion of one Ru adatom on two layers of pseudomorphic Mo on W(110)", "series": ["Adatoms on two layers of pseudomorphic Mo on W(110), in which the adatom changes", "Ru adatoms on W(110), with a pseudomorphic cap beneath them, in which the cap changes"], "substrate": "The cell has Mo₃₂W₄₈ and one adatom, in 10.95 × 10.95 Å at 109°, and is 24.4 Å high. It was cut from the bcc crystal (a = 3.162 Å in r²SCAN+rVV10), with close-packed rows along x, and its lowest 32 atoms are held. The added element's arrangement is a chosen model, begun on the sites that continue the metal's own stacking, and wasn't compared with others, such as mixed, clustered or misfitted ones. The clean slab was relaxed in each semilocal method, also from one random shake, which found nothing lower by over 0.02 eV. No other reconstruction was tried, whatever the real face does.", "method": {"r²SCAN+rVV10": "Plane-wave PAW in the DFT code, with a cutoff of 450 eV (the middle of a smooth one), 3 × 3 k-points centred on Γ, Gaussian smearing of 0.15 eV extrapolated to zero, and a dipole correction. Sites and saddles were run without spin, unless a test of each found a lower magnetic state. Each site and saddle is converged to 0.03 eV/Å on DFT's own forces, and each saddle's DFT curvature along its path is negative or nearly zero, unless a doubt says otherwise. Forces had an SCF tolerance of 1e-6 eV an atom, which is looser than the default. Each energy had the default, and the program's search for lower electronic states.", "PBEsol": "Converged in the same way at its own lattice constant (-0.2%), with a cutoff of 420 eV. Its points began at r²SCAN+rVV10's, and it had no search of its own for other sites or paths.", "RPBE": "Converged in the same way at its own lattice constant (+1.1%), with a cutoff of 420 eV. Its points began at r²SCAN+rVV10's, and it had no search of its own for other sites or paths.", "search": "The learned potential PET-MAD-S v1.6.0 and then PET-OMAD-S v1.0.0, corrected to this case's 10 r²SCAN+rVV10 points, proposed the structures. From 6 unlike places it found 1 site and traced 2 paths between sites, and 1 exchange with one surface atom, of which DFT followed the lowest if it came within about 0.6 eV of the hops. Every energy here is DFT's, but which sites a saddle joins, and the stability of each point in other directions, rest on that corrected potential. An exchange that DFT didn't follow can still end far below the adatom's lowest site.", "left_out": "The energies have no zero-point or thermal part, and no spin–orbit coupling. The cell is neutral, and the surface has no defects but those named."}, "known_errors": ["No measurement on a strained, capped, alloyed or partly covered metal was compared. Against 87 measured barriers on flat faces, mostly of metals, r²SCAN+rVV10's median error is 26% (0.08 eV), more often too high than too low, which misses our mark of 20%. Between cases that share an adatom or a substrate and differ by over 0.1 eV, it has the right order in 169 of 186 pairs, with a mean error of 47% of the mean difference. The measurements have errors too, and those of different laboratories sometimes differ severalfold. On the 67 that all three have, the median errors are 25% in r²SCAN+rVV10, 26% in PBEsol and 19% in RPBE.", "Against 26 measured adsorption energies of metal atoms, nearly all on metals, r²SCAN+rVV10's median error is 26% (0.53 eV; always guessing the measured median gives 15%), and it binds too strongly in 21. That misses our mark of 10%.", "A harder search from other starts, begun on another potential, was made for 24 random cases of this sort. It changed none of 31 barriers by over 0.03 eV, and 2 more had a value in only one of the searches. Rearranged structures are only met by chance, and it met one over 0.1 eV below the usual search's lowest in 1 of those cases. In one its lowest site was 1.6 eV (20%) higher.", "In 15 random cases on flat metals, two more layers with a finer k-mesh and more vacuum changed barriers by a mean of 0.01 eV (2% of their mean size) and at most 0.03 eV, and adsorption energies by a mean of 0.04 eV (1% or less of their mean size) and at most 0.14 eV. In 1 case the larger cell gave no barrier. In one more the two cells' lowest sites were unlike structures, 2.8 eV apart.", "In 11 random cases on flat metals, a wider cell changed barriers by a mean of 0.01 eV (3% of their mean size) and at most 0.07 eV, and adsorption energies by a mean of 0.04 eV (1% of their mean size) and at most 0.11 eV. In one more the two cells' lowest sites were unlike structures, 1.1 eV apart."], "meanings": "An adsorption energy is from the clean slab and the free atom, and is negative where the atom binds. A barrier for hopping is the highest saddle on the lowest route that was found from the adatom's lowest site to a copy of it, less that site's energy. A structure counts as rearranged, and not as a site, if an atom of the slab has left its place, or if the adatom lies over 2 Å below where it would touch the slab from above (by covalent radii).", "energies_eV": {"barrier for hopping, in the easiest direction": {"r²SCAN+rVV10": 0.735, "PBEsol": 0.754, "RPBE": 0.695}, "adsorption energy": {"r²SCAN+rVV10": -6.152, "PBEsol": -7.136, "RPBE": -5.715}}, "agreement_between_methods": ["The barrier for hopping spans 0.059 eV among these 3 methods, or 8% of their mean size.", "The adsorption energy spans 1.421 eV among these 3 methods, or 22% of their mean size.", "They agree on the sign of each energy that more than one of them gives."], "rates_per_second": {"about": "At 25, 100, 250 and 400 °C, for crossing one copy of that saddle from the site that its barrier counts from, by transition-state theory with no tunnelling or recrossing. Every method takes r²SCAN+rVV10's prefactors, which treat the adatom alone, on a held slab, as a quantum harmonic oscillator. The prefactors haven't been checked against measurements, and an error of 0.1 eV in a barrier changes a rate 49-fold at 25 °C and 5.6-fold at 400 °C.", "hopping, in the easiest direction": {"prefactor": "1.9e12, 1.9e12, 1.9e12, 1.9e12 (from vibrations of 1.9, 3.5 and 6.8 THz at the site, and 3.5 and 6.7 THz across the saddle)", "r²SCAN+rVV10": "7.3e-1, 2.3e2, 1.6e5, 6.0e6", "PBEsol": "3.5e-1, 1.3e2, 1.0e5, 4.3e6", "RPBE": "3.4e0, 7.9e2, 3.9e5, 1.2e7", "fastest_over_slowest": "9.9, 6.3, 3.7, 2.8"}}, "routes_in_r²SCAN+rVV10": {"barrier for hopping, in the easiest direction": "Routes of this height span the whole plane. On the corrected potential one of them has 1 move, of 2.7 Å, and advances by (-2.7, 0.0) Å."}, "sites_and_saddles_in_r²SCAN+rVV10": {"lowest site": {"place": "a long bridge (the lattice's own site)", "nearest_neighbours_A": "2 Mo at 2.36, 2 Mo at 2.81", "height_over_the_clean_slab's_outermost_atom_A": 1.78, "most_displaced_atom_of_the_slab": "Mo, by 0.07 Å", "adatom's_Bader_charge_e": -0.62, "adatom's_Hirshfeld_moment_muB": 0.0, "change_in_the_work_function_eV": -0.25, "atoms_around_the_adatom_A": "Ru 0.00 0.00 0.00; Mo 0.93 1.32 -1.73; Mo -0.93 -1.32 -1.73; Mo -1.82 1.29 -1.71; Mo 1.82 -1.29 -1.71; Mo 0.00 0.00 -3.90"}, "saddle of the hop": {"energy_over_the_lowest_site_eV": 0.735, "place": "a short bridge", "nearest_neighbours_A": "2 Mo at 2.32", "height_over_the_clean_slab's_outermost_atom_A": 1.79, "most_displaced_atom_of_the_slab": "Mo, by 0.12 Å", "adatom's_Bader_charge_e": -0.57, "adatom's_Hirshfeld_moment_muB": 0.0, "change_in_the_work_function_eV": -0.19, "adatom's_rough_share_of_the_motion_along_the_path": 0.94, "atoms_around_the_adatom_A": "Ru 0.00 0.00 0.00; Mo -0.49 1.41 -1.77; Mo 0.49 -1.41 -1.77; Mo 2.25 1.25 -1.72; Mo -2.25 -1.25 -1.72; Mo -3.19 1.32 -1.76; Mo 3.19 -1.32 -1.76; Mo 1.37 0.01 -3.90; Mo -1.37 -0.01 -3.90"}}, "clean_surface": {"work_function_eV": {"r²SCAN+rVV10": 4.63, "PBEsol": 4.62, "RPBE": 4.33}, "top_layer's_d_band_centre_from_the_Fermi_level_eV": {"r²SCAN+rVV10": {"Mo": -0.21}}}, "free_atom": {"moment_muB": {"r²SCAN+rVV10": 4.0, "PBEsol": 4.0, "RPBE": 4.0}}, "run_times": ["r²SCAN+rVV10 relaxation of a bulk metal in the DFT code (1 atoms): 9 s on 8 vCPUs (AMD EPYC).", "r²SCAN+rVV10 relaxation of a clean slab (80 atoms): 553 s on 16 vCPUs (AMD EPYC).", "search for sites and paths on the learned potential PET-MAD-S v1.6.0 (81 atoms): 234 s on 8 vCPUs (AMD EPYC).", "r²SCAN+rVV10 single points that steer the search in the DFT code, 2 runs (81 atoms): 406 to 862 s each on 16 vCPUs (AMD EPYC, Intel Xeon).", "search for sites and paths on the learned potential PET-OMAD-S v1.0.0, corrected to the DFT points so far, 2 runs (81 atoms): 127 to 144 s each on 8 vCPUs (AMD EPYC, Intel Xeon).", "r²SCAN+rVV10 points that settle a minimum, and its search for lower states, in the DFT code (81 atoms): 1,438 s on 16 vCPUs (Intel Xeon).", "r²SCAN+rVV10 points that settle a saddle, and its search for lower states, in the DFT code (81 atoms): 3,163 s on 16 vCPUs (Intel Xeon).", "r²SCAN+rVV10 single point of a clean slab, with the search for lower states, in the DFT code (80 atoms): 870 s on 16 vCPUs (Intel Xeon).", "r²SCAN+rVV10 states of a free atom in the DFT code (1 atoms): 40 s on 8 vCPUs (AMD EPYC).", "r²SCAN+rVV10 single points for the adatom's vibrations in the DFT code, 2 runs (81 atoms): 274 to 866 s each on 16 vCPUs (AMD EPYC, Intel Xeon).", "PBEsol relaxation of a bulk metal in the DFT code (1 atoms): 8 s on 8 vCPUs (AMD EPYC).", "PBEsol relaxation of a clean slab, 2 runs (80 atoms): 32 to 296 s each on 16 vCPUs (AMD EPYC).", "PBEsol single point of a clean slab, with the search for lower states, in the DFT code (80 atoms): 724 s on 16 vCPUs (AMD EPYC 9755).", "PBEsol states of a free atom in the DFT code (1 atoms): 14 s on 8 vCPUs (AMD EPYC).", "PBEsol points that settle a minimum, and its search for lower states, in the DFT code (81 atoms): 291 s on 16 vCPUs (AMD EPYC).", "PBEsol points that settle a saddle, and its search for lower states, in the DFT code (81 atoms): 409 s on 16 vCPUs (AMD EPYC).", "RPBE relaxation of a bulk metal in the DFT code (1 atoms): 7 s on 8 vCPUs (AMD EPYC).", "RPBE relaxation of a clean slab, 2 runs (80 atoms): 36 to 281 s each on 16 vCPUs (AMD EPYC).", "RPBE single point of a clean slab, with the search for lower states, in the DFT code (80 atoms): 455 s on 16 vCPUs (Intel Xeon).", "RPBE states of a free atom in the DFT code (1 atoms): 16 s on 8 vCPUs (AMD EPYC).", "RPBE points that settle a minimum, and its search for lower states, in the DFT code (81 atoms): 427 s on 16 vCPUs (AMD EPYC).", "RPBE points that settle a saddle, and its search for lower states, in the DFT code (81 atoms): 687 s on 16 vCPUs (Intel Xeon)."]}